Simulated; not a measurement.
{"formula": "CaZrGeO5", "space_group": "P-1", "property": "point defect", "of": {"defect": "Al on Ge's site"}, "method": {"name": "r²SCAN supercell at one k-point, searched from several starting structures in PBEsol, relaxed in VASP, given its energies by single points in our DFT code, corrected for its size, and set against HSE06's band edges", "program": "VASP 6.6.1 for the supercells' structures, with our DFT code for their energies, our DFT code for the band edges and the permittivity, and pydefect 0.10.1 for the correction", "known_error": "Twenty-four acceptors' levels were 0.26 eV from measured ones on average, and mostly too deep, and localised holes were up to 0.8 eV too deep; formation energies were 0.5 eV off for Schottky and Frenkel pairs, nearly all in halides, and a like calculation of neutral oxygen vacancies was 0.8 eV off. All those tests but the oxygen vacancies' had VASP's energies for the supercells, and not our DFT code's. The cells weren't relaxed again in our DFT code, which would usually change the energies only slightly. A capture's relaxation and emission peak are more sensitive to that."}, "notes": ["Charges from +3 to −1 were calculated, in a supercell of 80 atoms whose images lie 10.5 Å apart. There, at one mean-value k-point, away from Γ, VASP relaxed 16 defect structures with PBEsol, and then, with r²SCAN, the best at each charge that the defect held. A relaxation stops, often at its first step in the second functional, once it is predicted to gain under 4 meV more in the first or 8 meV in the second, and that gain is counted. One that runs out of steps may have up to 50 meV left. The size correction (after Kumagai and Oba) uses a static permittivity of 13 to 20 by axis.", "The remaining notes are on the crystal's structure and ground state.", "The gap in r²SCAN is typically 20 to 30% too narrow, by our tests."], "caution": "Some of these results are doubtful; see the notes after them.", "structure": {"cell": {"a": 5.579, "b": 5.79, "c": 7.469, "alpha": 104.42, "beta": 101.78, "gamma": 107.29}, "sites": [["Ca", "2i", 0.3462, 0.6811, 0.2052], ["Zr", "1a", 0, 0, 0], ["Zr", "1b", 0, 0, 0.5], ["Ge", "2i", 0.3148, 0.6747, 0.7508], ["O", "2i", 0.0734, 0.6627, 0.8728], ["O", "2i", 0.1028, 0.9303, 0.2509], ["O", "2i", 0.2829, 0.3748, 0.6045], ["O", "2i", 0.3112, 0.891, 0.6251], ["O", "2i", 0.3975, 0.2459, 0.0567]], "relaxed_in": "r²SCAN", "starting_structure": "a calculated one from the Materials Project"}, "values": {"host_band_gap_eV": 5.67, "stable_charges": null, "transition_levels": [{"charges": "+2/+1", "above_valence_band_eV": null, "below_conduction_band_eV": null}, {"charges": "+1/0", "above_valence_band_eV": null, "below_conduction_band_eV": null}, {"charges": "0/-1", "above_valence_band_eV": 1.32, "below_conduction_band_eV": 4.35, "kind": "hole localised at the defect"}], "formation_energy_with_fermi_level_at_valence_band_top_eV": {"+2": null, "+1": null, "0": 2.31, "-1": 3.62}, "formation_energy_with_fermi_level_in_mid_gap_eV": 0.79, "growth_for_these_energies": {"favours_the_defect": "most", "chemical_potentials_from_elements_at_0_K_eV": {"Al": -7.15, "Ge": -3.53}, "in_equilibrium_with": ["the phases into which the crystal would decompose, in its place", "O₂ gas at 1000 K and 1 bar", "solid CaGeO₃ from the Materials Project", "solid Ca₂GeO₄ from the Materials Project", "solid Ca₃Al₂Ge₃O₁₂ from the Materials Project"]}, "unpaired_electrons": {"+2": null, "+1": 0, "0": 1, "-1": 0}, "capture_of_a_carrier": {"charge_before": 0, "captures": "electron", "zero_phonon_line_eV": 4.35, "relaxation_energy_eV": 1.52, "mean_phonon_energy_meV": 56, "huang_rhys_factor": 27.1, "classical_barrier_to_nonradiative_capture_eV": 1.31, "emission_peak_if_radiative_eV": 2.83, "emission_width_at_300_K_eV": 0.77}}, "ground_state": {"method": "r²SCAN", "program": "our DFT code", "energy_above_hull_meV_per_atom": 10, "magnetic_order": "none"}, "notes_on_the_results": {"notes": ["Aligned by the mean electrostatic potential, HSE06's valence-band top lies 0.77 eV below r²SCAN's, and its conduction-band bottom 0.36 eV above r²SCAN's, whose gap is 4.54 eV with the supercell's settings. Unless it is said below, a deep level stays put while those edges move, so its depth changes by that edge's shift.", "The formation energies and levels are from single points in our DFT code with r²SCAN, at the same k-point, on the structures that VASP relaxed: the perfect cell's and the defect's at charges of +3, +2, +1, 0 and −1, and also as the trapped hole distorts it. The elements' energies are our DFT code's too, as the chemical potentials are. The structures, the spins, the orbitals that decide which states count and the relaxation that follows a capture are VASP's. So are r²SCAN's own gap and band edges above, and the energy by which the perfect crystal traps a carrier, which therefore compares only roughly with the energies here.", "At the level (0/−1) the hole is localised on a pair of O that were 2.93 Å apart. Its energy is taken from the orbital that it empties, in the distorted cell with that orbital filled, since r²SCAN would spread it out, and moves with the valence-band top from r²SCAN to HSE06.", "At a charge of −1, it has 4 O at 1.74 to 1.78 Å, where Ge had 4 O at 1.74 to 1.77 Å. At a charge of +2, with one unpaired electron and 90% of the atoms' spin on two O, it has 4 O at 1.70 to 1.85 Å, where Ge had 4 O at 1.74 to 1.77 Å (of which 1 O is now 2.28 Å away), and lies 0.9 Å off the site, and one O atom has moved 1.9 Å off its site, and two O have formed a bond of 1.36 Å. At a charge of 0 the defect has the localised hole. It is shared by two O, which close from 2.93 to 2.48 Å and hold 64% and 26% of its orbital.", "These energies put the crystal 10 meV per atom above its competing phases of other formulas, which is within the functional's error, so it is taken as level with them, which narrows the chemical potentials' range or fixes them.", "At a charge of 0 the defect can capture an electron from the conduction-band bottom, which frees 4.35 eV. The atoms then move, by 3.2 amu^½ Å in mass-weighted distance, and give 1.52 eV to phonons, so the emission peaks at 2.83 eV. Of that relaxation, 0.39 eV is the correction for the cell's size, mostly for the ions' polarisation beyond it. The motion and its forces are only those within the cell. By the forces that set off that motion, the phonons' mean energy is 56 meV, and so the Huang–Rhys factor is 27. That makes the band 0.69 eV wide at half its height in the cold, and 0.77 eV at 300 K. The two states' parabolas cross 1.3 eV up, which is the classical barrier to capture without light. Any error in HSE06's gap passes into these energies. Stiff modes rule the phonons' mean energy, so the Huang–Rhys factor is a lower bound. The electron is taken from its band's edge, though by this method it first traps itself in this crystal, by 0.39 eV, which would lower the zero-phonon line by as much. In our tests in GaN, this method's emission peaks were 0.15 to 0.9 eV too low.", "The closed shell at a charge of +1 came out unstable beside a stable open one, from whose structure it wasn't started. So a lower form or spin of it may have been missed, and its energy and levels aren't settled. By this method a hole also traps itself in the perfect crystal, by 1.11 eV, so no more than the rest of its depth binds it to the defect.", "These numbers aren't settled, and are only for information. With the Fermi level at the valence-band top, the formation energy came out at 2.74 eV at a charge of +1.", "O₂ is taken as no richer than at 1000 K and 1 bar, and all else is at 0 K. With the Fermi level less than 2.04 eV below the conduction-band bottom its energy is below zero, so it would form until it had pushed the Fermi level back.", "Its structure at a charge of +1 isn't described here, and may differ by bonds that are broken or made. Only the nearest neighbours are listed, so longer bonds may be left out. HSE06 often makes so wide a gap too narrow, by a few tenths of an eV or, in the widest, by over 2 eV, so levels may lie further from one edge or both than is given, and one just inside the true gap may be missed. The edges' error also passes into the formation energies of charged states, and of those with a shallow or localised carrier.", "With two or more holes, this defect may have a lower structure than the search found, since two O atoms can then bond, and not every pair was tried. So the values that this is likeliest to change aren't given, and the others are for the structures that were found."]}, "run_times": {"this_property": ["Our DFT code, r²SCAN single point, 8 runs: from 13 s (16 atoms, 48 k-points) to 2.2 min (80 atoms, 1 k-point, spin-polarised) on 4 vCPUs, summing to 8.2 min.", "Our DFT code, HSE06 single point with band energies (16 atoms, 36 k-points, bands at 2 k-points): 76 s on 16 vCPUs (AMD EPYC).", "Our DFT code, r²SCAN single point with band energies (16 atoms, 120 k-points, bands at 4 k-points): 9 s on 16 vCPUs (AMD EPYC).", "Our DFT code, r²SCAN single point with band energies (16 atoms, 120 k-points, bands at 15 k-points): 51 s on 4 vCPUs (Intel Xeon).", "Our DFT code, r²SCAN DFPT Γ-point phonons, permittivity and Born charges with their ground state (16 atoms, 48 k-points, further k-points of its own for the field's response): 41 s on 16 vCPUs (AMD EPYC).", "pydefect, finite-size charge corrections, 23 runs: 2 to 3 s each on 4 vCPUs (AMD EPYC), summing to 60 s.", "Its runs, timed or not, include those on the perfect crystal, and any on an element, but not those behind its hull of competing phases."]}}